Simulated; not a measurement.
{"formula": "Ba2LaRuO6", "space_group": "R-3", "property": "orbital make-up of the electronic states", "method": {"name": "r²SCAN, with Löwdin's projections of the states", "program": "our DFT code", "known_error": "In our tests on 61 crystals, our DFT code and VASP agreed within 0.05 eV on a centre and 1 point on a share nine times in ten, but another choice of orbitals often changes a share by 10 to 60% of itself, and typically moves a centre by 0.1 eV, or by 0.3 for an early metal's d and 0.7 for a metal's p."}, "notes": ["Our DFT code projects the states on free atoms' orbitals, made orthogonal by Löwdin's method, and our own script averages over energy, so counts and shares are approximate.", "A shell's centre is the mean energy of the middle 80% of its filled states, over all its element's atoms, and its marks are the means around their 10% and 90% points. Its count includes its share of the bonds, so a formally empty shell has one too.", "What a shell has below the lowest energy that is counted, as in the 2s bands of N, O and F, is left out, so its count can be short.", "Energies are from the valence-band top, and states are counted down to −12 eV, or −17 for Ba 5p. A shell may have gaps between its marks, so its centre is a mean and needn't be a level. Weight in a distant band can pull a mark far out, and the centre too.", "The shares of the highest filled and the lowest empty state are means over any states that are degenerate with them. Those within 0.3 eV can differ, since a flatter band nearby can outweigh that state.", "The rest of the states lies in shells that aren't named, such as most elements' outer s, or in no orbital, as between the atoms. Most metals' empty p shells aren't projected on, so their neighbours' counts and shares take in part of that weight.", "The empty d shell of Ba is projected on for the shares, and not for the counts.", "The d shells of Ba and La are wide enough to take in part of the neighbours' states, so their weight in the filled states can be too high.", "The f shell of La is empty in the free atom, so its count is mixed in from other states, and its weight in the filled states depends much on the projection.", "These states are calculated without spin–orbit coupling, which would split Ba 5p.", "The remaining notes are on the crystal's structure and ground state.", "A measured crystal that otherwise matches it is reported with a distortion to a lower symmetry, which the calculated one lacks.", "r²SCAN can choose the wrong magnetic order, or give one to a crystal that really has none."], "caution": "The crystal's structure or ground state is in some doubt; see the notes after the results.", "structure": {"cell": {"a": 6.085, "c": 14.68}, "sites": [["Ba", "6c", 0, 0, 0.2519], ["La", "3a", 0, 0, 0], ["Ru", "3b", 0, 0, 0.5], ["O", "18f", 0.0333, 0.4721, 0.2434]], "relaxed_in": "r²SCAN", "starting_structure": "a calculated one from the Materials Project"}, "values": {"filled_shells": {"Ba 5p": {"electrons_per_atom": 5.9, "centre_eV": -11.53, "lower_mark_eV": -11.7, "upper_mark_eV": -11.1}, "La 5d": {"electrons_per_atom": 1.4, "centre_eV": -3.02, "lower_mark_eV": -7.3, "upper_mark_eV": -1.2}, "La 4f": {"electrons_per_atom": 0.3, "centre_eV": -1.96, "lower_mark_eV": -4.2, "upper_mark_eV": -0.7}, "Ru 4d": {"electrons_per_atom": 5.5, "centre_eV": -4.03, "lower_mark_eV": -5.3, "upper_mark_eV": -0.3}, "O 2p": {"electrons_per_atom": 5.0, "centre_eV": -2.33, "lower_mark_eV": -4.7, "upper_mark_eV": -0.9}}, "shares_within_0.3_eV_of_the_valence_band_top_percent": {"O 2p": 52, "Ru 4d": 39, "Ba 5d": 4, "La 5d": 2, "La 4f": 1, "the rest": 3}, "shares_within_0.3_eV_of_the_conduction_band_bottom_percent": {"Ru 4d": 63, "O 2p": 20, "La 5d": 10, "Ba 5d": 4, "La 4f": 1, "the rest": 2}, "shares_of_the_highest_filled_state_percent": {"O 2p": 55, "Ru 4d": 39, "Ba 5d": 3, "the rest": 2}, "shares_of_the_lowest_empty_state_percent": {"Ru 4d": 65, "O 2p": 14, "La 5d": 14, "Ba 5d": 5, "the rest": 2}}, "ground_state": {"method": "r²SCAN", "program": "our DFT code", "energy_above_hull_meV_per_atom": 0, "magnetic_order": "antiferromagnetic"}, "notes_on_the_results": {"notes": ["The highest energy at which Ba 5p holds most of the states is −11.34 eV, and the next band begins 5.60 eV above that.", "The remaining notes are on the crystal's structure and ground state.", "Without a U, the gap in r²SCAN of a compound with moments on an open d shell can be several times too narrow.", "The ground state leaves out spin–orbit coupling, which is strong on Ru, and can change or remove the moments, and with them the order and any gap."]}, "run_times": {"this_property": ["Our DFT code, r²SCAN single point with density of states, 2 runs (20 atoms, 48 k-points, 567-point k-mesh for the density of states, spin-polarised): 1.9 to 2.3 min each on 16 vCPUs (AMD EPYC).", "Of these, the runs added for the analysis of the shells (methods run: r²SCAN) used 37 vCPU-minutes.", "Of these, the runs added for the analysis of the band edges (methods run: r²SCAN) used 31 vCPU-minutes.", "A calculation may also rest on runs that weren't added for it."]}}